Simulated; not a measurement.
{"material": "amorphous Si₆₂Y₂₆B₁₂ oxide", "family": "silicate glasses and oxynitrides", "design": {"base": "Si", "second": "B", "second_percent": 12, "third": "Y", "third_percent": 26, "fourth": null, "fourth_percent": 0, "nitrogen": 0}, "nominal_atomic_percent": {"B": 4.27, "O": 64.41, "Si": 22.06, "Y": 9.25}, "method": "One cell of this glass, which learned potentials quenched from the melt and DFT then relaxed. One cell's values scatter about the glass's. Springs kept the hot anions from pairing. So fast a quench leaves more disorder than a real glass has, and the composition may really crystallise or unmix. VASP then calculated the cells in r²SCAN+rVV10 at one k-point, without spin. A cell counts as relaxed if no force is over 0.15 eV/Å. A learned potential proposes how the ions follow a strain or a field, and directions in which it slides are pinned. That can leave one cell's modulus a fifth too high. The moduli are Voigt's averages, an upper bound. Neighbours are counted within 1.32 times the cation's usual distance to its three nearest anions, and their means are over the cations. The mean bond length averages each kind of bond's median. The formation energy is from the elements' crystals and molecules, whose runs had their own cutoff and k-meshes, with no correction. The electrons' responses are plain r²SCAN's. The spectrum is of independent electrons on a finer mesh, with the empty bands raised by HSE06's shift. Tauc's line is fitted where α is 30,000 to 200,000 per cm, and no gap is given where it ends well below the cells' lowest transitions. The index is at 633 nm, from ε∞ in a finite field, with that spectrum's dispersion.", "check_against_measurements": {"summary": "Against measurements on dense films and bulk glasses of oxides and oxynitrides, this method's mean error, and its root-mean-square error in a change, were: density 1% low and 5% (45 cases); Young's modulus 18% low and 21% (29 cases); index 1% high and 3% (34 cases); dielectric constant κ 3% low and 37% (76 cases); Tauc gap 13% low and 23% (31 cases, and 1 with no value). Over amorphous materials of all sorts, they were 1% high and 2% for 50 bond lengths, and 1% high and 13% for 53 coordination numbers. No formation energy or thermal conductivity was compared.", "properties": {"density": {"bar": "met", "least_change_taken_as_resolved": "12%"}, "Young's modulus": {"bar": "missed, with an error in a change of 21% (23% among films), against a bar of 11% and 64% for predicting no change", "least_change_taken_as_resolved": "26%"}, "refractive index": {"bar": "missed, with an error in a change of 4.1% among films, against a bar of 3.5% and 19% for predicting no change", "least_change_taken_as_resolved": "7%"}, "dielectric constant κ": {"bar": "missed, with an error in a change of 37% (45% among films), against a bar of 15% and 90% for predicting no change", "least_change_taken_as_resolved": "57%"}, "Tauc gap": {"bar": "missed, with an error in a change of 23%, against a bar of 9% and 39% for predicting no change", "least_change_taken_as_resolved": "26%"}, "mean bond length": {"bar": "missed, with an error in a change of 2.7% among films, against a bar of 2% and 22% for predicting no change", "least_change_taken_as_resolved": "4%"}, "mean coordination number": {"bar": "missed, with an error in a change of 13% (15% among films), against a bar of 10% and 69% for predicting no change", "least_change_taken_as_resolved": "17%"}}}, "atoms_in_the_cell": {"B": 5, "O": 65, "Si": 22, "Y": 9}, "density_g_per_cm3": 3.065, "mean_coordination": 4.417, "mean_bond_length_angstrom": 1.845, "formation_energy_ev_per_atom": -3.13, "failures": ["It gave no elastic constants. They came out unstable, which this method's noise can cause."], "structure_from_the_learned_potential": {"cubic_cell_side_angstrom": 11.155, "positions_angstrom": {"B": [[9.187, 2.562, 3.603], [0.665, 0.252, 11.123], [10.174, 4.502, 0.375], [1.927, 2.71, 2.767], [7.48, 7.262, 5.056]], "O": [[4.95, 9.884, 6.02], [6.506, 9.908, 3.801], [7.802, 8.754, 1.698], [1.914, 5.249, 9.779], [2.62, 6.731, 7.8], [1.896, 0.292, 4.857], [3.747, 5.442, 5.705], [5.938, 4.238, 6.625], [4.353, 9.408, 10.166], [7.169, 0.316, 6.192], [6.371, 7.787, 10.71], [0.888, 10.935, 7.44], [4.689, 3.469, 4.359], [6.213, 11.107, 9.229], [7.942, 4.656, 8.391], [5.375, 7.96, 1.964], [10.837, 9.555, 5.427], [8.663, 1.054, 8.978], [0.097, 8.383, 1.147], [6.399, 2.482, 8.527], [1.666, 2.21, 8.679], [8.436, 6.918, 4.322], [3.596, 0.582, 9.147], [0.725, 2.482, 6.355], [1.573, 7.829, 10.136], [10.683, 0.632, 0.619], [0.737, 10.212, 10.493], [5.651, 2.261, 2.147], [8.19, 2.79, 6.662], [7.107, 0.112, 1.675], [5.358, 8.08, 8.207], [10.171, 3.217, 4.331], [9.914, 6.348, 8.162], [3.162, 1.963, 2.73], [1.739, 3.209, 4.161], [0.247, 8.385, 7.71], [1.966, 3.925, 1.988], [9.375, 2.24, 2.292], [9.739, 0.903, 5.94], [0.735, 6.929, 3.142], [2.72, 8.102, 1.658], [0.755, 1.858, 2.475], [8.707, 8.735, 7.751], [10.552, 3.828, 8.269], [10.725, 3.217, 0.233], [3.591, 7.405, 4.042], [5.031, 0.951, 4.424], [7.546, 6.291, 1.465], [0.736, 4.954, 5.615], [9.591, 5.069, 10.422], [3.966, 6.791, 10.133], [3.49, 3.127, 6.798], [4.888, 0.458, 0.323], [10.232, 5.137, 1.54], [2.197, 9.102, 5.863], [3.838, 5.809, 2.101], [9.1, 10.334, 3.21], [1.731, 1.1, 11.055], [1.28, 9.576, 3.236], [7.0, 1.87, 10.959], [6.515, 7.624, 5.79], [3.6, 2.889, 10.47], [8.107, 1.992, 4.21], [3.83, 9.968, 3.739], [10.109, 8.273, 9.959]], "Si": [[7.089, 3.574, 7.55], [7.648, 10.11, 2.638], [5.182, 10.486, 4.531], [2.469, 6.727, 9.389], [4.752, 10.947, 10.021], [3.972, 7.379, 2.467], [8.212, 1.423, 5.759], [4.495, 4.03, 5.89], [2.653, 1.767, 9.896], [9.951, 7.957, 8.339], [0.43, 3.459, 5.094], [2.37, 9.979, 4.414], [5.063, 7.985, 9.783], [1.251, 8.2, 2.326], [6.161, 1.217, 1.023], [0.682, 9.514, 6.646], [9.499, 4.928, 8.817], [6.737, 7.603, 1.143], [10.726, 2.091, 1.385], [7.176, 1.364, 9.421], [4.601, 2.151, 3.402], [0.325, 8.67, 10.685]], "Y": [[10.51, 1.566, 7.932], [2.292, 5.417, 3.816], [2.555, 1.126, 6.801], [3.136, 4.626, 0.393], [1.58, 4.391, 7.659], [6.86, 9.63, 7.287], [4.095, 7.604, 6.272], [9.446, 6.907, 2.318], [10.765, 0.035, 4.145]]}}, "structure_relaxed_by_dft": {"cubic_cell_side_angstrom": 11.082, "positions_angstrom": {"B": [[9.107, 2.481, 3.544], [0.629, 0.246, 11.017], [10.137, 4.532, 0.367], [1.909, 2.714, 2.739], [7.43, 7.166, 5.073]], "O": [[4.904, 9.818, 5.973], [6.547, 9.88, 3.795], [7.777, 8.697, 1.685], [1.885, 5.177, 9.751], [2.594, 6.658, 7.761], [1.934, 0.308, 4.823], [3.626, 5.428, 5.62], [5.808, 4.361, 6.658], [4.334, 9.307, 10.168], [7.061, 0.327, 6.203], [6.351, 7.66, 10.655], [0.948, 10.831, 7.402], [4.704, 3.482, 4.346], [6.18, 11.011, 9.188], [7.86, 4.613, 8.367], [5.337, 7.954, 1.963], [10.782, 9.519, 5.374], [8.592, 1.065, 8.871], [0.061, 8.367, 1.109], [6.305, 2.454, 8.419], [1.685, 2.178, 8.644], [8.43, 6.836, 4.395], [3.591, 0.54, 9.114], [0.729, 2.413, 6.326], [1.538, 7.773, 10.063], [10.564, 0.666, 0.543], [0.652, 10.156, 10.335], [5.667, 2.28, 2.147], [7.987, 2.868, 6.468], [7.154, 0.148, 1.65], [5.31, 8.016, 8.171], [10.093, 3.099, 4.305], [9.901, 6.233, 8.038], [3.165, 1.992, 2.695], [1.709, 3.189, 4.134], [0.261, 8.294, 7.619], [1.932, 3.94, 1.969], [9.272, 2.3, 2.205], [9.64, 0.897, 6.013], [0.68, 6.95, 3.134], [2.68, 8.02, 1.601], [0.738, 1.844, 2.432], [8.637, 8.587, 7.596], [10.449, 3.722, 8.242], [10.692, 3.248, 0.201], [3.498, 7.431, 4.009], [5.015, 0.976, 4.417], [7.481, 6.226, 1.562], [0.664, 4.905, 5.596], [9.52, 5.092, 10.355], [3.93, 6.709, 10.095], [3.446, 3.123, 6.757], [4.89, 0.435, 0.376], [10.213, 5.163, 1.537], [2.207, 9.041, 5.791], [3.858, 5.767, 2.136], [9.154, 10.245, 3.154], [1.736, 1.048, 11.007], [1.297, 9.569, 3.168], [6.95, 1.904, 10.857], [6.42, 7.536, 5.74], [3.625, 2.838, 10.444], [8.085, 1.809, 4.143], [3.863, 9.941, 3.653], [9.996, 8.176, 9.833]], "Si": [[6.973, 3.598, 7.483], [7.68, 10.066, 2.615], [5.193, 10.438, 4.496], [2.433, 6.654, 9.349], [4.737, 10.843, 10.007], [3.938, 7.351, 2.451], [8.124, 1.41, 5.755], [4.422, 4.052, 5.853], [2.663, 1.732, 9.864], [9.888, 7.841, 8.214], [0.404, 3.399, 5.081], [2.403, 9.925, 4.34], [5.033, 7.892, 9.749], [1.22, 8.19, 2.279], [6.17, 1.236, 1.024], [0.713, 9.434, 6.58], [9.425, 4.862, 8.76], [6.7, 7.539, 1.171], [10.641, 2.109, 1.337], [7.108, 1.364, 9.328], [4.599, 2.173, 3.383], [0.27, 8.61, 10.568]], "Y": [[10.517, 1.472, 7.965], [2.2, 5.415, 3.791], [2.616, 1.092, 6.765], [3.187, 4.596, 0.412], [1.526, 4.338, 7.632], [6.801, 9.543, 7.248], [4.045, 7.544, 6.237], [9.391, 6.894, 2.373], [10.72, 0.128, 4.174]]}}, "run_times": ["melt and quench on the learned potential PET-MAD-S 1.6 (with VASP's single points, to correct its pressure), 6 runs (101 to 104 atoms): 5,390 to 8,286 s each on 4 vCPUs (AMD EPYC).", "r²SCAN+rVV10 relaxation in VASP, 6 runs (101 to 104 atoms): 286 to 1,042 s each on 16 vCPUs (AMD EPYC, Intel Xeon).", "r²SCAN response to a field in VASP, 4 runs (101 to 104 atoms): 1,178 to 2,266 s each on 16 vCPUs (AMD EPYC, Intel Xeon).", "r²SCAN response to a field in VASP (again, by damped steps, as the Born charges had missed their sum rule), 2 runs (101 atoms): 1,449 to 2,068 s each on 16 vCPUs (AMD EPYC, Intel Xeon).", "r²SCAN+rVV10 force constants in VASP, 4 runs (101 to 104 atoms): 749 to 894 s each on 16 vCPUs (AMD EPYC).", "r²SCAN+rVV10 elastic constants in VASP, with no result, 2 runs: 980 to 1,114 s each on 16 vCPUs (AMD EPYC).", "HSE06 levels in VASP, 4 runs (101 to 104 atoms): 202 to 273 s each on 16 vCPUs (AMD EPYC).", "r²SCAN optical spectrum in VASP, 4 runs (101 to 104 atoms): 653 to 842 s each on 16 vCPUs (AMD EPYC, Intel Xeon).", "r²SCAN+rVV10 elastic constants in VASP, 4 runs (101 to 104 atoms): 1,085 to 1,480 s each on 16 vCPUs (AMD EPYC, Intel Xeon)."]}